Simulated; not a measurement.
{"formula": "AgSiF5", "space_group": "C2/c", "property": "band gap", "method": {"name": "HSE06, without phonons or spin–orbit coupling, but for the values that name the coupling", "program": "dft", "known_error": "In our tests on ten ionic halides to which it gave 4 to 6 eV, HSE06 was 1.1 to 2.6 eV narrower than the measured band gap."}, "notes": ["HSE06's band edges were sought on its k-mesh, at points where the ground state's bands lie at or near their edges, and where its own levels pointed to a narrower gap. So a place that symmetry doesn't fix is usually taken from those bands, and is only rough.", "The change that spin–orbit coupling makes to the gap is from HSE06 made self-consistent with it.", "Coordinates of k are in the reciprocal axes of the conventional cell."], "values": {"band_gap_eV": 5.29, "gap_type": "indirect", "valence_top_at": "near k = (0.1, 0, 0.34)", "conduction_bottom_at": "Γ", "least_direct_gap_eV": 5.36, "least_direct_gap_at": "Γ", "band_gap_with_spin_orbit_eV": 5.18, "valence_top_with_spin_orbit_at": "near k = (0.17, 0, 0.25)", "least_direct_gap_with_spin_orbit_eV": 5.21}, "structure": {"cell": {"a": 8.318, "b": 9.614, "c": 6.024, "beta": 126.26}, "sites": [["Ag", "4e", 0, 0.1259, 0.25], ["Si", "4c", 0.25, 0.25, 0], ["F", "4e", 0, 0.6926, 0.25], ["F", "8f", 0.1702, 0.095, 0.0164], ["F", "8f", 0.236, 0.3051, 0.2495]], "relaxed_in": "r²SCAN", "starting_structure": "a calculated one from the Alexandria database"}, "ground_state": {"method": "r²SCAN", "program": "dft", "energy_above_hull_meV_per_atom": 20, "band_gap_eV": 3.7, "magnetic_order": "none"}, "run_times": {"this_property": ["HSE06 single point with band energies (14 atoms, 3×3×3 k-mesh, bands at 6 k-points): 17 s on 16 vCPUs (AMD EPYC).", "r²SCAN+SOC single point with band energies (14 atoms, 36 k-points, with a search for the band edges over many further k-points): 9 s on 16 vCPUs (AMD EPYC).", "HSE06+SOC single point with band energies (14 atoms, 3×3×3 k-mesh, bands at 2 k-points): 1.8 min on 16 vCPUs (AMD EPYC).", "Together these used 36 vCPU-minutes."]}}